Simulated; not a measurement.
{"formula": "Pr2Mn3Sb4S12", "space_group": "P-1", "property": "band gap and magnetic moments under pressure", "method": {"name": "r²SCAN, from cells of slightly less and more volume with the shape and atoms relaxed, at 0 K", "program": "our DFT code", "known_error": "In our tests of r²SCAN on nine mostly stiff crystals without moments, the gap's dE/d ln V was on average 1.0 eV from the measured one and its dE/dP 7 meV per GPa, though a soft crystal's error per GPa can be many times that, and those tests say nothing of a magnet's slopes; none of those tests used our PAW files with 4f in the core."}, "notes": ["With 4f held in the core, the band edges are those of the other electrons, and the real crystal may have a 4f level between them.", "The slopes leave out spin–orbit coupling, which can change them.", "The remaining notes are on the crystal's structure and ground state.", "Pr is calculated as trivalent, with its 4f electrons held in the core, so their moment and levels are left out. Its PAW file is pslibrary's, regenerated with an added f projector that was set by agreement with VASP.", "The ground state's values with spin–orbit coupling are our DFT code's without it, plus the changes that VASP finds in r²SCAN, since our DFT code can't add it with our PAW files that hold 4f electrons in the core.", "r²SCAN can choose the wrong magnetic order, or give one to a crystal that really has none."], "caution": "The crystal's structure or ground state is in some doubt; see the notes after the results.", "structure": {"cell": {"a": 3.925, "b": 10.238, "c": 12.189, "alpha": 93.56, "beta": 98.19, "gamma": 100.91}, "sites": [["Pr", "2i", 0.1187, 0.3441, 0.861], ["Mn", "1a", 0, 0, 0], ["Mn", "2i", 0.2297, 0.9952, 0.3831], ["Sb", "2i", 0.2702, 0.7378, 0.8199], ["Sb", "2i", 0.4735, 0.6653, 0.4494], ["S", "2i", 0.0953, 0.4722, 0.6493], ["S", "2i", 0.136, 0.0842, 0.1967], ["S", "2i", 0.1847, 0.8629, 0.5442], ["S", "2i", 0.2633, 0.439, 0.1038], ["S", "2i", 0.4139, 0.8223, 0.0224], ["S", "2i", 0.4864, 0.195, 0.709]], "relaxed_in": "r²SCAN", "starting_structure": "a measured one from the Crystallography Open Database"}, "values": {"gap_slope_with_pressure_meV_per_GPa": -106, "gap_slope_with_log_volume_eV": 4.26, "least_direct_gap_slope_with_log_volume_eV": 3.9, "log_moment_slope_with_log_volume": 0.1, "hydrostatic_bulk_modulus_GPa": 40.1}, "ground_state": {"method": "r²SCAN", "program": "our DFT code", "energy_above_hull_meV_per_atom": 9, "band_gap_eV": 1.23, "band_gap_with_spin_orbit_eV": 1.21, "magnetic_order_without_4f_moments": "antiferromagnetic"}, "notes_on_the_results": {"notes": ["With 2% less and more volume (steps of 0.02 in ln V), and the shape and atoms relaxed, in the same magnetic order, the pressure changes by +0.86 and −0.75 GPa, which is a bulk modulus of 40.1 GPa. Each 1% of volume changes a by 0.37%, b by 0.34% and c by 0.23%, and the angles too.", "The r²SCAN gap changes by −89 meV when squeezed and by +82 meV when stretched, so dE/d ln V is 4.26 eV and dE/dP is −106.2 meV per GPa.", "The least direct gap changes by −82 meV when squeezed and by +74 meV when stretched, so its dE/d ln V is 3.90 eV and its dE/dP is −97.2 meV per GPa.", "The integral of the spin density's size, which is 0.68 μB per atom, changes by −0.20% when squeezed and by +0.20% when stretched, so d ln m/d ln V is 0.10.", "The remaining notes are on the crystal's structure and ground state.", "The crystal's relaxation began in space group C2/m with 21 atoms in the primitive cell, and didn't keep that symmetry.", "Without a U, the gap in r²SCAN of a compound with moments on an open d shell can be several times too narrow."]}, "run_times": {"this_property": ["Our DFT code, r²SCAN relaxation in a fixed cell, 11 runs (42 atoms, 48 k-points, spin-polarised): from 1.8 min (5 steps) to 3.4 min (8 steps) on 16 vCPUs (AMD EPYC), summing to 29 min.", "Our DFT code, r²SCAN single point with band energies, 3 runs (42 atoms, 48 k-points, bands at 56 k-points, spin-polarised): 72 s to 1.8 min each on 16 vCPUs (AMD EPYC), summing to 4.6 min.", "Together these used 9.1 vCPU-hours."]}}